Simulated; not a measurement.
{"formula": "Pt2S3", "space_group": "R-3m", "property": "Bader charges", "method": {"name": "r²SCAN+rVV10, with Bader's analysis of the density", "program": "our DFT code", "known_error": "In our tests on over 100 crystals, our DFT code's and VASP's mean charges of an element differed by 0.01 e in the median, and by about 0.3 e at most, in perchlorates, where our DFT code's match a calculation with all the electrons."}, "notes": ["Sites are numbered by element in the order of the structure's list, and are given only where an element's atoms differ by 0.05 e or more.", "A Bader charge is not an oxidation state: in a salt it's usually smaller, and in an alloy it also counts how the atoms share the space.", "Our own script averages the atoms' charges, and gives any maximum of the density on a bond between two like atoms of a non-metal or metalloid to those atoms.", "Electrons between the atoms, as in an electride, count as an atom's unless the density has a maximum there.", "The values leave out spin–orbit coupling."], "values": {"mean_charges_e": {"Pt": 0.34, "S": -0.23}, "charges_of_unlike_sites_e": {"Pt1": 0.52, "Pt2": 0.17, "S1": -0.25, "S2": -0.26, "S3": -0.17}, "mean_basin_volumes_Å3": {"Pt": 16.5, "S": 19.0}}, "structure": {"cell": {"a": 3.572, "c": 48.858}, "sites": [["Pt", "6c", 0, 0, 0.0514], ["Pt", "6c", 0, 0, 0.149], ["S", "6c", 0, 0, 0.257], ["S", "6c", 0, 0, 0.36], ["S", "6c", 0, 0, 0.4611]], "relaxed_in": "r²SCAN+rVV10", "starting_structure": "a calculated one from the Open Quantum Materials Database"}, "ground_state": {"method": "r²SCAN+rVV10", "program": "our DFT code", "energy_above_hull_meV_per_atom": 77, "magnetic_order": "none"}, "run_times": {"this_property": ["Our DFT code, r²SCAN+rVV10 single point with Bader charges (10 atoms, 484 k-points): 27 s on 4 vCPUs (AMD EPYC)."]}}